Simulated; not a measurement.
{"formula": "C16H12ClFO3S", "space_group": "P-1", "property": "electric field gradients and quadrupole couplings", "method": {"name": "r²SCAN+rVV10", "program": "dft", "known_error": "In our tests on 74 crystals, 83 quadrupole couplings of various elements lay typically 10% from the measured ones, and within 25% four times in five, though small ones can be far off."}, "notes": ["The gradients are for atoms at rest. Vzz is the tensor's principal value of largest size. A coupling is the size of eQVzz/h, for the isotope's tabulated quadrupole moment Q (Stone, IAEA, INDC(NDS)-0833, 2021). A site's number counts its element's sites in the structure's order.", "Our tests had no ²H. Where water or a CH₃, NH₃ or NH₄ group turns, a measured coupling is an average, and can be far smaller.", "The remaining notes are on the crystal's structure and ground state.", "In a crystal of molecules, the gap in r²SCAN+rVV10 was typically 35 to 45% narrower than by G₀W₀ in our tests."], "caution": "Some of these results are doubtful; see the notes after them.", "structure": {"cell": {"a": 8.21, "b": 9.751, "c": 9.933, "alpha": 73.99, "beta": 67.09, "gamma": 74.77}, "sites": [["C", "2i", 0.0148, 0.2954, 0.4979], ["C", "2i", 0.0851, 0.9188, 0.3381], ["C", "2i", 0.089, 0.0065, 0.6376], ["C", "2i", 0.1259, 0.776, 0.4061], ["C", "2i", 0.1117, 0.6493, 0.0049], ["C", "2i", 0.1556, 0.6045, 0.8714], ["C", "2i", 0.1774, 0.5695, 0.1177], ["C", "2i", 0.1912, 0.2219, 0.4719], ["C", "2i", 0.2286, 0.078, 0.5401], ["C", "2i", 0.2721, 0.4749, 0.8427], ["C", "2i", 0.2917, 0.4384, 0.0919], ["C", "2i", 0.3175, 0.4255, 0.701], ["C", "2i", 0.3367, 0.3964, 0.9562], ["C", "2i", 0.387, 0.3227, 0.1742], ["C", "2i", 0.3979, 0.9171, 0.8952], ["C", "2i", 0.4811, 0.2222, 0.0858], ["H", "2i", 0.014, 0.592, 0.554], ["H", "2i", 0.1156, 0.8952, 0.693], ["H", "2i", 0.0971, 0.6702, 0.7886], ["H", "2i", 0.1425, 0.6076, 0.2195], ["H", "2i", 0.199, 0.3991, 0.6957], ["H", "2i", 0.2641, 0.7212, 0.3827], ["H", "2i", 0.2722, 0.9165, 0.9897], ["H", "2i", 0.3654, 0.021, 0.5186], ["H", "2i", 0.4215, 0.3291, 0.6908], ["H", "2i", 0.3687, 0.9353, 0.7932], ["H", "2i", 0.3634, 0.5107, 0.6052], ["H", "2i", 0.4574, 0.0065, 0.8915], ["O", "2i", 0.3176, 0.4615, 0.378], ["O", "2i", 0.4524, 0.2656, 0.9532], ["O", "2i", 0.4679, 0.7737, 0.6182], ["S", "2i", 0.3717, 0.3139, 0.3554], ["Cl", "2i", 0.0356, 0.1876, 0.9675], ["F", "2i", 0.2211, 0.9882, 0.245]], "relaxed_in": "r²SCAN+rVV10", "starting_structure": "a measured one from the Crystallography Open Database"}, "values": {"sites": {"C1": {"Vzz_1e21_V_per_m2": 3.08, "asymmetry": 0.15}, "C2": {"Vzz_1e21_V_per_m2": -4.58, "asymmetry": 0.67}, "C3": {"Vzz_1e21_V_per_m2": 2.44, "asymmetry": 0.17}, "C4": {"Vzz_1e21_V_per_m2": 2.46, "asymmetry": 0.17}, "C5": {"Vzz_1e21_V_per_m2": -3.38, "asymmetry": 0.88}, "C6": {"Vzz_1e21_V_per_m2": 1.79, "asymmetry": 0.22}, "C7": {"Vzz_1e21_V_per_m2": 1.81, "asymmetry": 0.35}, "C8": {"Vzz_1e21_V_per_m2": -1.95, "asymmetry": 0.18}, "C9": {"Vzz_1e21_V_per_m2": 3.26, "asymmetry": 0.2}, "C10": {"Vzz_1e21_V_per_m2": 2.54, "asymmetry": 0.16}, "C11": {"Vzz_1e21_V_per_m2": 1.95, "asymmetry": 0.67}, "C12": {"Vzz_1e21_V_per_m2": 1.0, "asymmetry": 0.29}, "C13": {"Vzz_1e21_V_per_m2": -3.33, "asymmetry": 0.96}, "C14": {"Vzz_1e21_V_per_m2": 1.3, "asymmetry": 0.06}, "C15": {"Vzz_1e21_V_per_m2": 1.27, "asymmetry": 0.3}, "C16": {"Vzz_1e21_V_per_m2": -3.79, "asymmetry": 0.19}, "H1": {"Vzz_1e21_V_per_m2": 2.86, "asymmetry": 0.05, "isotope": "2H", "quadrupole_coupling_size_MHz": 0.198, "highest_NQR_line_MHz": 0.151}, "H2": {"Vzz_1e21_V_per_m2": 2.92, "asymmetry": 0.06, "isotope": "2H", "quadrupole_coupling_size_MHz": 0.202, "highest_NQR_line_MHz": 0.154}, "H3": {"Vzz_1e21_V_per_m2": 2.91, "asymmetry": 0.08, "isotope": "2H", "quadrupole_coupling_size_MHz": 0.201, "highest_NQR_line_MHz": 0.155}, "H4": {"Vzz_1e21_V_per_m2": 2.89, "asymmetry": 0.06, "isotope": "2H", "quadrupole_coupling_size_MHz": 0.2, "highest_NQR_line_MHz": 0.153}, "H5": {"Vzz_1e21_V_per_m2": 2.8, "asymmetry": 0.03, "isotope": "2H", "quadrupole_coupling_size_MHz": 0.193, "highest_NQR_line_MHz": 0.147}, "H6": {"Vzz_1e21_V_per_m2": 2.88, "asymmetry": 0.06, "isotope": "2H", "quadrupole_coupling_size_MHz": 0.199, "highest_NQR_line_MHz": 0.152}, "H7": {"Vzz_1e21_V_per_m2": 2.77, "asymmetry": 0.05, "isotope": "2H", "quadrupole_coupling_size_MHz": 0.191, "highest_NQR_line_MHz": 0.146}, "H8": {"Vzz_1e21_V_per_m2": 2.91, "asymmetry": 0.04, "isotope": "2H", "quadrupole_coupling_size_MHz": 0.201, "highest_NQR_line_MHz": 0.153}, "H9": {"Vzz_1e21_V_per_m2": 2.85, "asymmetry": 0.04, "isotope": "2H", "quadrupole_coupling_size_MHz": 0.197, "highest_NQR_line_MHz": 0.149}, "H10": {"Vzz_1e21_V_per_m2": 2.81, "asymmetry": 0.03, "isotope": "2H", "quadrupole_coupling_size_MHz": 0.194, "highest_NQR_line_MHz": 0.147}, "H11": {"Vzz_1e21_V_per_m2": 2.82, "asymmetry": 0.03, "isotope": "2H", "quadrupole_coupling_size_MHz": 0.195, "highest_NQR_line_MHz": 0.148}, "H12": {"Vzz_1e21_V_per_m2": 2.75, "asymmetry": 0.03, "isotope": "2H", "quadrupole_coupling_size_MHz": 0.19, "highest_NQR_line_MHz": 0.144}, "O1": {"Vzz_1e21_V_per_m2": 11.9, "asymmetry": 0.26, "isotope": "17O", "quadrupole_coupling_size_MHz": 7.36, "highest_NQR_line_MHz": 2.18}, "O2": {"Vzz_1e21_V_per_m2": 14.2, "asymmetry": 0.28, "isotope": "17O", "quadrupole_coupling_size_MHz": 8.77, "highest_NQR_line_MHz": 2.59}, "O3": {"Vzz_1e21_V_per_m2": 11.9, "asymmetry": 0.24, "isotope": "17O", "quadrupole_coupling_size_MHz": 7.36, "highest_NQR_line_MHz": 2.18}, "S": {"Vzz_1e21_V_per_m2": 1.22, "asymmetry": 0.28, "isotope": "33S", "quadrupole_coupling_size_MHz": 2.05, "highest_NQR_line_MHz": 1.04}, "Cl": {"Vzz_1e21_V_per_m2": 34.9, "asymmetry": 0.09, "Vzz_axis": "towards a neighbouring C", "isotope": "35Cl", "quadrupole_coupling_size_MHz": 68.9, "highest_NQR_line_MHz": 34.5}, "F": {"Vzz_1e21_V_per_m2": 27.3, "asymmetry": 0.21}}}, "ground_state": {"method": "r²SCAN+rVV10", "program": "dft", "energy_above_hull_meV_per_atom": 252, "magnetic_order": "none"}, "notes_on_the_results": {"notes": ["By Löwdin's projections, Cl's p orbital along the axis of Vzz holds 1.28 electrons, and the two across it 1.94 each on average. These counts move charge from anions to cations, so they compare only between sites with like neighbours, and to about 0.03 electron. In our tests such counts followed large changes of a gradient, but not always those of about 10%.", "Where the asymmetry is near 1, Vzz's sign and axis say little."]}, "run_times": {"this_property": ["r²SCAN+rVV10 single point with electric field gradients (68 atoms, 60 k-points): 49 s on 16 vCPUs (Intel Xeon).", "r²SCAN+rVV10 single point (68 atoms, 60 k-points): 31 s on 16 vCPUs (AMD EPYC).", "Together these used 21 vCPU-minutes."]}}